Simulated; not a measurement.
{"formula": "BaSr4Nb5O15", "space_group": "P4/mmm", "property": "electric field gradients and quadrupole couplings", "method": {"name": "r²SCAN", "program": "dft", "known_error": "In our tests on 74 crystals, 83 quadrupole couplings of various elements lay typically 10% from the measured ones, and within 25% four times in five, though small ones can be far off."}, "caution": "Some of these results are doubtful; see the notes after them.", "values": {"sites": null}, "structure": {"cell": {"a": 4.048, "c": 20.264}, "sites": [["Ba", "1a", 0, 0, 0], ["Sr", "2g", 0, 0, 0.2007], ["Sr", "2g", 0, 0, 0.4002], ["Nb", "1d", 0.5, 0.5, 0.5], ["Nb", "2h", 0.5, 0.5, 0.1021], ["Nb", "2h", 0.5, 0.5, 0.3009], ["O", "1c", 0.5, 0.5, 0], ["O", "2e", 0, 0.5, 0.5], ["O", "2h", 0.5, 0.5, 0.2017], ["O", "2h", 0.5, 0.5, 0.4005], ["O", "4i", 0, 0.5, 0.1037], ["O", "4i", 0, 0.5, 0.3012]], "relaxed_in": "r²SCAN", "starting_structure": "a guess, made by putting other elements into another crystal's structure, and relaxing or resizing it with learned potentials"}, "ground_state": {"method": "r²SCAN", "program": "dft", "energy_above_hull_meV_per_atom": 2, "magnetic_order": "none"}, "notes_on_the_results": {"notes": ["The gradients are for atoms at rest. Vzz is the tensor's principal value of largest size, in 10²¹ V/m², and η its asymmetry. C_Q is the size of eQVzz/h, for ⁹³Nb, which has spin 9/2 and Q = −320 mb (Stone, IAEA, INDC(NDS)-0833, 2021). A site's number counts its element's sites in the structure's order. None is given as a value, since a gradient at Nb didn't settle.", "The gradient at Nb1 didn't settle, since its Vzz of about −0.86 changes by 0.67 on a coarser mesh of k-points.", "The gradient at Nb2 didn't settle, since its Vzz of about +1.43 changes by 0.57 on a coarser mesh of k-points.", "The gradient at Nb3 didn't settle, since its Vzz of about −1.01 changes by 0.60 on a coarser mesh of k-points.", "Vzz at other sites: Ba +1.06, Sr1 −0.08, Sr2 −0.06, O1 +0.68, O2 −0.33, O3 −0.20, O4 −0.50, O5 +0.15, O6 −0.28. Vzz at Sr, O2, O5 and O6 is unsure, since it changes much with the k-points.", "At another element's site that isn't called unsure, a coarser mesh of k-points may change the gradient by up to a quarter, or by 0.04 × 10²¹ V/m² where it is small."]}, "run_times": {"this_property": ["r²SCAN single point with electric field gradients (25 atoms, 324 k-points): 16 s on 16 vCPUs (AMD EPYC).", "r²SCAN single point with electric field gradients (25 atoms, 162 k-points): 27 s on 4 vCPUs (AMD EPYC).", "Together these used 6.1 vCPU-minutes."]}}